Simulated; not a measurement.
{"formula": "RbLa2Br7", "space_group": "Cmmm", "property": "effective masses", "method": {"name": "r²SCAN+rVV10 without spin–orbit coupling or phonons, as the bare bands' conductivity masses, averaged over each edge's carriers at 300 K", "program": "The DFT code and BoltzTraP2 26.3.1"}, "notes": ["A carrier's mass is the harmonic mean over directions.", "The distance to the next band is the least at one k-point, among the states within 0.1 eV of the edge.", "A density-of-states mass gives the effective density of states at 300 K, and can lie under the conductivity mass where a band isn't parabolic.", "Values are capped at 50 mₑ. A heavier mass is only rough, and the interpolation's noise can make it far too light.", "Coordinates of k are in the reciprocal axes of the conventional cell.", "The remaining notes are on the crystal's structure and ground state.", "The gap of a halide in r²SCAN+rVV10 is typically 25 to 35% too narrow, by our tests."], "caution": "Some of these results are doubtful; see the notes after them.", "structure": {"cell": {"a": 9.3, "b": 14.735, "c": 5.805}, "sites": [["Rb", "2a", 0, 0, 0], ["La", "4j", 0, 0.3004, 0.5], ["Br", "2c", 0.5, 0, 0.5], ["Br", "4i", 0, 0.2763, 0], ["Br", "8q", 0.1887, 0.134, 0.5]], "relaxed_in": "r²SCAN+rVV10", "starting_structure": "a calculated one from the Alexandria database"}, "values": {"electron_mass_mₑ": 50, "electron_masses_by_direction_mₑ": {"along c": 28, "along a": "over 50", "along b": "over 50"}, "electron_density_of_states_mass_mₑ": 36, "effective_density_of_conduction_states_at_300_K_per_cm3": 5.4e+21, "conduction_bottom_at": "near k = (0.24, 1, 0)", "distance_to_the_next_conduction_band_eV": 0.0, "hole_mass_mₑ": 1.0, "hole_masses_by_direction_mₑ": {"along a": 0.39, "along b": 2.4, "along c": "over 50"}, "hole_density_of_states_mass_mₑ": 2.8, "effective_density_of_valence_states_at_300_K_per_cm3": 1.2e+20, "valence_top_at": "Γ", "distance_to_the_next_valence_band_eV": 0.32}, "ground_state": {"method": "r²SCAN+rVV10", "program": "dft", "energy_above_hull_meV_per_atom": 97, "magnetic_order": "none"}, "notes_on_the_results": {"notes": ["The conduction band comes within 0.02 eV of its bottom at a point near k = (0.33, 0.67, 0) too.", "Electrons, whose edge lies at a point near k = (0.24, 1, 0): 28.4 mₑ along c, 52 along a and 170 along b, with a harmonic mean of 49.7. Their band comes within 0.02 eV of that edge at a point near k = (0.33, 0.67, 0). Their density-of-states mass, with all bands and valleys, is 35.7 mₑ. At the edge's own wavevector, the next band lies 0.06 eV higher. Among the states within 0.1 eV of the edge, that vertical distance falls to zero.", "Holes, whose edge lies at Γ: 0.39 mₑ along a, 2.44 along b and 150 along c, with a harmonic mean of 1.00. Their density-of-states mass, with all bands and valleys, is 2.84 mₑ. At the edge's own wavevector, the next band lies 0.40 eV lower. Among the states within 0.1 eV of the edge, that vertical distance falls to about 0.32 eV.", "HSE06 puts the conduction bottom at zone-boundary point k = (0, 1, 0), so the electrons' masses may differ from these."], "on_the_method": {"known_error": "We have no test on bands as narrow as its electrons', whose masses depend strongly on the functional, and whose real carriers often hop as small polarons, while in our tests the holes' masses of nine semiconductors were 13% off HSE06's."}}, "run_times": {"this_property": ["r²SCAN+rVV10 single point with band energies, 2 runs (10 atoms, 24 k-points): 4 s (bands at 1 k-point) and 6 s (bands at 27 k-points) on 4 vCPUs (AMD EPYC).", "r²SCAN+rVV10 single point with band energies, 5 runs (10 atoms, 24 k-points): from 7 s (bands at 179 k-points) to 21 s (bands at 320 k-points) on 16 vCPUs, summing to 72 s.", "BoltzTraP2, band interpolation and Boltzmann transport (10 atoms, 16 bands, 669 irreducible k-points): 19 s on 4 vCPUs (AMD EPYC).", "Together these used 21 vCPU-minutes."]}}